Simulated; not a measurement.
{"material": "amorphous Hf₀.₉Y₀.₁O₁.₁₉N₀.₅₁ on 4H-SiC", "family": "amorphous insulators on GaN and silicon carbide", "design": {"channel": "4H-SiC", "host": "Hf", "guest": "Y", "share": 0.1, "nitrogen": 0.3}, "what": "one cell of amorphous Hf₀.₉Y₀.₁O₁.₁₉N₀.₅₁", "formula": "Hf35Y4N20O46", "method": "Quenched from the melt with the learned potential PET-MAD, which also gave the vibrations, and relaxed with its cell in r²SCAN (our DFT code). The gap with vibrations is from one snapshot, so its difference from the gap at rest is noisy. A gap is at Γ. It passes over one filled level for every 20 anions, and up to as many empty ones that are spread over fewer than ten atoms. The optical permittivity is from r²SCAN in VASP.", "check_against_measurements": {"summary": "Barriers for holes were compared with 18 photoemission values from three groups, mostly of simple oxides on GaN. A change of insulator within one group's values was 0.63 eV off, against 1.03 eV for predicting no change, but among the metal oxides alone it was hardly better than predicting no change. Barriers for electrons failed the same check (1.6 eV off, no better than no change), and oxynitrides, the interface's own dipole and the other properties are unchecked.", "properties": {"barrier for holes": {"bar": "missed, with an error in a change of 0.63 eV, where 0.5 was allowed and predicting no change gives 1.03", "least_change_taken_as_resolved": "0.65 eV"}}, "failed": {"barrier for electrons": "an error in a change of 1.63 eV, against a bar of 0.50 and 1.60 for predicting no change"}}, "known_limit": "Against 12 measured cases on GaN and SiC, ten of this method's conduction edges were within about 0.8 eV, as often high as low. MgO's was about 3 eV too low, and that of an oxide of Al and Ti 1.5 eV too high. So a change in the barrier for electrons between insulators was no better than predicting none.", "caveats": ["By our own rule, a cell is partly crystallised if its cations' strongest Bragg peak is over half a perfect crystal's. Glassy ones have 0.15 to 0.4 of it, and some lie between.", "The hybrid's gaps of these glasses can miss those of real films by about 2 eV either way. Silica's is 9.9 eV against a measured 8.9 (Afanas'ev and Stesmans, 2000), and MgO's barriers on GaN are 2.3 eV for holes and 0.1 for electrons, against a measured 1.2 and 2.8 (Supardan and colleagues, 2019)."], "quench_ps": 13.8, "partly_crystallised": false, "density_g_cm3": 9.208, "optical_permittivity_zz": 5.173, "gap_ev": {"r2scan": 3.301, "hse06": 4.138, "dielectric_dependent_pbe0": 4.423, "dielectric_dependent_pbe0_with_vibrations": 4.226}, "cations": {"Hf": {"anions_around": 6.2, "median_bond_angstrom": 2.126}, "Y": {"anions_around": 6.75, "median_bond_angstrom": 2.367}}, "largest_force_left_ev_angstrom": 0.048, "structure_from_learned_potential": {"lattice_angstrom": [[11.104, 0.0, 0.0], [0.0, 11.104, 0.0], [0.0, 0.0, 11.104]], "sites_fractional": [["O", 0.8582, 0.381, 0.5574], ["O", 0.006, 0.5989, 0.5507], ["O", 0.474, 0.135, 0.0408], ["O", 0.4455, 0.0225, 0.8347], ["N", 0.1323, 0.0024, 0.965], ["N", 0.3719, 0.3555, 0.6161], ["Y", 0.968, 0.9815, 0.3404], ["Hf", 0.1832, 0.7636, 0.3596], ["Hf", 0.662, 0.703, 0.6603], ["O", 0.5365, 0.7342, 0.4976], ["Hf", 0.6823, 0.3995, 0.6456], ["O", 0.1875, 0.5789, 0.3804], ["N", 0.6817, 0.0241, 0.826], ["Hf", 0.3491, 0.5032, 0.2176], ["Hf", 0.3715, 0.2142, 0.202], ["O", 0.6954, 0.5583, 0.5371], ["Hf", 0.4857, 0.2226, 0.5427], ["O", 0.0476, 0.1106, 0.4863], ["N", 0.0727, 0.8649, 0.4825], ["O", 0.9907, 0.3179, 0.3474], ["Hf", 0.211, 0.2851, 0.7029], ["Hf", 0.5634, 0.165, 0.8535], ["Hf", 0.7062, 0.0267, 0.6343], ["O", 0.2536, 0.8603, 0.6916], ["N", 0.4793, 0.6032, 0.1132], ["N", 0.2393, 0.2106, 0.0616], ["Hf", 0.7911, 0.0572, 0.0264], ["O", 0.1368, 0.09, 0.7087], ["O", 0.4287, 0.8781, 0.0186], ["N", 0.0077, 0.5838, 0.8508], ["Hf", 0.5398, 0.9979, 0.1535], ["O", 0.9299, 0.712, 0.0455], ["O", 0.5405, 0.0355, 0.5376], ["N", 0.5102, 0.1567, 0.3209], ["Hf", 0.8572, 0.324, 0.9345], ["N", 0.6934, 0.7334, 0.8559], ["Hf", 0.311, 0.4748, 0.486], ["N", 0.2961, 0.1205, 0.4867], ["O", 0.3542, 0.0247, 0.2151], ["Hf", 0.0437, 0.8648, 0.0565], ["N", 0.0086, 0.5421, 0.2129], ["O", 0.6579, 0.647, 0.2739], ["O", 0.6999, 0.0845, 0.1903], ["Hf", 0.3992, 0.5015, 0.7517], ["Hf", 0.6497, 0.4899, 0.3811], ["Hf", 0.8868, 0.3897, 0.1979], ["Hf", 0.1627, 0.2286, 0.3899], ["N", 0.2298, 0.4299, 0.8119], ["O", 0.0014, 0.8328, 0.7385], ["N", 0.6158, 0.3284, 0.4687], ["Hf", 0.3555, 0.7107, 0.0354], ["O", 0.7936, 0.1254, 0.4651], ["Hf", 0.4191, 0.0039, 0.3957], ["Hf", 0.0604, 0.1591, 0.0815], ["O", 0.105, 0.1203, 0.254], ["O", 0.8435, 0.6517, 0.689], ["O", 0.8996, 0.9108, 0.9298], ["O", 0.0215, 0.3664, 0.0296], ["N", 0.6014, 0.2288, 0.6879], ["O", 0.516, 0.8097, 0.7193], ["O", 0.1652, 0.7296, 0.9957], ["O", 0.6971, 0.362, 0.2377], ["Hf", 0.3144, 0.0607, 0.9559], ["Hf", 0.0616, 0.5549, 0.0337], ["O", 0.703, 0.2262, 0.9671], ["O", 0.4362, 0.3673, 0.1226], ["O", 0.4739, 0.3846, 0.8933], ["O", 0.8797, 0.0899, 0.687], ["Y", 0.8464, 0.6797, 0.2307], ["O", 0.8378, 0.5089, 0.3465], ["Hf", 0.0048, 0.0138, 0.8089], ["Hf", 0.9214, 0.7744, 0.5567], ["N", 0.4532, 0.5318, 0.3726], ["Y", 0.1745, 0.6919, 0.7813], ["O", 0.8833, 0.2198, 0.131], ["O", 0.8, 0.4611, 0.0487], ["O", 0.3096, 0.2045, 0.8386], ["O", 0.5379, 0.8892, 0.2957], ["Hf", 0.6821, 0.2054, 0.3337], ["O", 0.317, 0.7132, 0.2305], ["N", 0.317, 0.8558, 0.4472], ["Hf", 0.8725, 0.7335, 0.8595], ["N", 0.7607, 0.8587, 0.6027], ["Hf", 0.4976, 0.7121, 0.3174], ["O", 0.1427, 0.3729, 0.517], ["O", 0.0871, 0.8435, 0.2304], ["O", 0.6646, 0.9198, 0.0451], ["O", 0.0246, 0.3097, 0.7103], ["O", 0.9353, 0.9971, 0.1364], ["Hf", 0.0204, 0.4915, 0.403], ["Hf", 0.9293, 0.2164, 0.5717], ["Hf", 0.1891, 0.9804, 0.5676], ["Hf", 0.3898, 0.7722, 0.5991], ["O", 0.8746, 0.7974, 0.3766], ["Hf", 0.3045, 0.3551, 0.9621], ["O", 0.2391, 0.5086, 0.0627], ["O", 0.5744, 0.5317, 0.7198], ["N", 0.8012, 0.4094, 0.7891], ["O", 0.9367, 0.148, 0.9225], ["Y", 0.5957, 0.4588, 0.0378], ["Hf", 0.58, 0.878, 0.8796], ["O", 0.3593, 0.6503, 0.8646], ["Hf", 0.9458, 0.4875, 0.7043], ["N", 0.288, 0.3412, 0.3136], ["N", 0.3109, 0.609, 0.6192]]}, "structure_after_r2scan": {"lattice_angstrom": [[11.221, 0.183, -0.269], [0.183, 10.965, -0.136], [-0.269, -0.136, 11.179]], "sites_fractional": [["O", 0.8458, 0.3717, 0.5589], ["O", 0.0116, 0.5994, 0.5555], ["O", 0.4633, 0.128, 0.0412], ["O", 0.4464, 0.0191, 0.8325], ["N", 0.1284, 0.0014, 0.9648], ["N", 0.3823, 0.3583, 0.6192], ["Y", 0.9624, 0.9874, 0.3377], ["Hf", 0.182, 0.7682, 0.3608], ["Hf", 0.6652, 0.706, 0.658], ["O", 0.5339, 0.7337, 0.4978], ["Hf", 0.682, 0.3934, 0.6524], ["O", 0.1933, 0.5828, 0.3803], ["N", 0.6776, 0.0256, 0.8421], ["Hf", 0.3402, 0.5025, 0.2213], ["Hf", 0.3585, 0.2083, 0.1994], ["O", 0.6902, 0.5519, 0.5467], ["Hf", 0.489, 0.2201, 0.5395], ["O", 0.0581, 0.1139, 0.4841], ["N", 0.0721, 0.8665, 0.4845], ["O", 0.9959, 0.3241, 0.3512], ["Hf", 0.2202, 0.2904, 0.6929], ["Hf", 0.5456, 0.1759, 0.8565], ["Hf", 0.6983, 0.0243, 0.6579], ["O", 0.2562, 0.8588, 0.6939], ["N", 0.4706, 0.5998, 0.1199], ["N", 0.2348, 0.2117, 0.0452], ["Hf", 0.7842, 0.057, 0.0222], ["O", 0.1364, 0.0864, 0.7161], ["O", 0.4272, 0.8786, 0.0181], ["N", 0.0102, 0.582, 0.8504], ["Hf", 0.5394, 0.9971, 0.156], ["O", 0.93, 0.7136, 0.0444], ["O", 0.5484, 0.0347, 0.5337], ["N", 0.5096, 0.1478, 0.3138], ["Hf", 0.8454, 0.3257, 0.941], ["N", 0.6988, 0.7349, 0.8509], ["Hf", 0.3213, 0.4769, 0.4877], ["N", 0.3018, 0.1234, 0.4929], ["O", 0.3486, 0.0208, 0.2179], ["Hf", 0.0418, 0.8658, 0.0571], ["N", 0.0055, 0.5452, 0.2157], ["O", 0.656, 0.6383, 0.2756], ["O", 0.6958, 0.0906, 0.1804], ["Hf", 0.4093, 0.5026, 0.7567], ["Hf", 0.6554, 0.4864, 0.388], ["Hf", 0.8855, 0.3911, 0.2046], ["Hf", 0.1665, 0.2315, 0.3912], ["N", 0.2349, 0.4351, 0.8054], ["O", 0.0066, 0.8316, 0.7363], ["N", 0.617, 0.3219, 0.4701], ["Hf", 0.3507, 0.7152, 0.0393], ["O", 0.8183, 0.1228, 0.4292], ["Hf", 0.4181, 0.9996, 0.3939], ["Hf", 0.0601, 0.1631, 0.0743], ["O", 0.1129, 0.1308, 0.2453], ["O", 0.8466, 0.6508, 0.6842], ["O", 0.9011, 0.9124, 0.9232], ["O", 0.013, 0.3681, 0.03], ["N", 0.6021, 0.2222, 0.6926], ["O", 0.522, 0.8167, 0.7173], ["O", 0.1634, 0.7297, 0.9971], ["O", 0.6975, 0.3599, 0.2418], ["Hf", 0.3093, 0.0579, 0.9431], ["Hf", 0.0563, 0.5552, 0.0348], ["O", 0.6903, 0.2364, 0.9693], ["O", 0.4258, 0.3613, 0.1261], ["O", 0.4782, 0.3782, 0.8997], ["O", 0.8709, 0.0914, 0.6806], ["Y", 0.8375, 0.6812, 0.2263], ["O", 0.8412, 0.5143, 0.3509], ["Hf", 0.0054, 0.0133, 0.8083], ["Hf", 0.9232, 0.7771, 0.5565], ["N", 0.4565, 0.5278, 0.3715], ["Y", 0.1763, 0.6847, 0.7768], ["O", 0.8819, 0.2238, 0.1266], ["O", 0.7905, 0.4671, 0.0581], ["O", 0.3238, 0.2072, 0.8318], ["O", 0.5345, 0.8832, 0.2927], ["Hf", 0.6794, 0.2015, 0.3299], ["O", 0.3129, 0.7127, 0.2327], ["N", 0.3137, 0.861, 0.4512], ["Hf", 0.8748, 0.7351, 0.8545], ["N", 0.7627, 0.8579, 0.6081], ["Hf", 0.4967, 0.7063, 0.3143], ["O", 0.1596, 0.3826, 0.5136], ["O", 0.0879, 0.8502, 0.2312], ["O", 0.6666, 0.9124, 0.0517], ["O", 0.0365, 0.3115, 0.6863], ["O", 0.932, 0.9989, 0.1332], ["Hf", 0.03, 0.4993, 0.4024], ["Hf", 0.9265, 0.2097, 0.5649], ["Hf", 0.1916, 0.9827, 0.5693], ["Hf", 0.3913, 0.7738, 0.6017], ["O", 0.8741, 0.8015, 0.374], ["Hf", 0.3063, 0.3569, 0.9596], ["O", 0.232, 0.5055, 0.061], ["O", 0.5789, 0.5297, 0.7282], ["N", 0.8114, 0.4053, 0.788], ["O", 0.9275, 0.1499, 0.9188], ["Y", 0.5913, 0.4453, 0.0631], ["Hf", 0.5788, 0.8754, 0.8863], ["O", 0.3612, 0.6521, 0.8698], ["Hf", 0.9465, 0.4836, 0.7044], ["N", 0.2859, 0.3407, 0.3127], ["N", 0.3192, 0.6101, 0.6225]]}, "run_times": ["r²SCAN and HSE06 on the channel's crystal in our DFT code (8 atoms): 8 s on 16 vCPUs (Intel Xeon).", "melt, quench and vibrations of the glass with PET-MAD, 6 runs (105 atoms): 1,625 to 1,738 s each on 4 vCPUs (AMD EPYC).", "r²SCAN relaxation of the glass in our DFT code, 6 runs (105 atoms): 248 to 1,075 s each on 16 vCPUs (AMD EPYC, Intel Xeon).", "levels of the glass in our DFT code, once with HSE06 and twice with dielectric-dependent PBE0, 6 runs (105 atoms): 567 to 941 s each on 16 vCPUs (AMD EPYC).", "melt and quench of the insulator on the channel with PET-MAD, 10 runs (278 atoms): 1,010 to 2,193 s each on 16 vCPUs (AMD EPYC, Intel Xeon).", "r²SCAN relaxation of the stack in our DFT code, 10 runs (374 atoms): 303 to 658 s each on 16 vCPUs (AMD EPYC, Intel Xeon)."]}